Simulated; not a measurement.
{"formula": "K3CaHAs2O8", "space_group": "C2/m", "property": "orbital make-up of the electronic states", "method": {"name": "r²SCAN, with Löwdin's projections of the states", "program": "our DFT code", "known_error": "In our tests on 61 crystals, our DFT code and VASP agreed within 0.05 eV on a centre and 1 point on a share nine times in ten, but another choice of orbitals often changes a share by 10 to 60% of itself, and typically moves a centre by 0.1 eV, or by 0.3 for an early metal's d and 0.7 for a metal's p."}, "notes": ["Our DFT code projects the states on free atoms' orbitals, made orthogonal by Löwdin's method, and our own script averages over energy, so counts and shares are approximate.", "A shell's centre is the mean energy of the middle 80% of its filled states, over all its element's atoms, and its marks are the means around their 10% and 90% points. Its count includes its share of the bonds, so a formally empty shell has one too.", "What a shell has below the lowest energy that is counted, as in the 2s bands of N, O and F, is left out, so its count can be short.", "Energies are from the valence-band top, and states are counted down to −12 eV, or −17 for K 3p and As 4s. A shell may have gaps between its marks, so its centre is a mean and needn't be a level. Weight in a distant band can pull a mark far out, and the centre too.", "The shares of the highest filled and the lowest empty state are means over any states that are degenerate with them. Those within 0.3 eV can differ, since a flatter band nearby can outweigh that state.", "The empty d shell of Ca is projected on for the shares, and not for the counts.", "The d shell of Ca is wide enough to take in part of the neighbours' states, so its weight in the filled states can be too high.", "The remaining notes are on the crystal's structure and ground state.", "The gap in r²SCAN is typically 20 to 30% too narrow, by our tests."], "caution": "Some of these results are doubtful; see the notes after them.", "values": {"filled_shells": {"K 3p": {"electrons_per_atom": 6.0, "centre_eV": -11.24, "lower_mark_eV": -11.4, "upper_mark_eV": -11.2}, "H 1s": {"electrons_per_atom": 0.4, "centre_eV": -6.57, "lower_mark_eV": -8.2, "upper_mark_eV": -4.1}, "As 4s": {"electrons_per_atom": 0.5, "centre_eV": -7.77, "lower_mark_eV": -8.2, "upper_mark_eV": -6.8}, "As 4p": {"electrons_per_atom": 1.2, "centre_eV": -3.98, "lower_mark_eV": -5.2, "upper_mark_eV": -2.7}, "O 2p": {"electrons_per_atom": 5.1, "centre_eV": -1.75, "lower_mark_eV": -5.1, "upper_mark_eV": -0.3}}, "shares_within_0.3_eV_of_the_valence_band_top_percent": {"O 2p": 98, "the rest": 1}, "shares_within_0.3_eV_of_the_conduction_band_bottom_percent": {"O 2p": 13, "As 4s": 10, "H 1s": 1, "the rest": 76}, "shares_of_the_highest_filled_state_percent": {"O 2p": 99, "the rest": 1}, "shares_of_the_lowest_empty_state_percent": {"O 2p": 11, "As 4s": 9, "H 1s": 1, "the rest": 79}}, "structure": {"cell": {"a": 10.191, "b": 5.899, "c": 7.564, "beta": 94.18}, "sites": [["K", "2a", 0, 0, 0], ["K", "4i", 0.335, 0, 0.3178], ["Ca", "2c", 0, 0, 0.5], ["H", "2b", 0, 0.5, 0], ["As", "4i", 0.3342, 0, 0.7558], ["O", "4i", 0.1695, 0, 0.7281], ["O", "4i", 0.3813, 0, 0.9781], ["O", "8j", 0.1025, 0.2668, 0.3347]], "relaxed_in": "r²SCAN", "starting_structure": "a calculated one from the Open Quantum Materials Database"}, "ground_state": {"method": "r²SCAN", "program": "our DFT code", "energy_above_hull_meV_per_atom": 0, "magnetic_order": "none"}, "notes_on_the_results": {"notes": ["The highest energy at which K 3p holds most of the states is −11.11 eV, and the next band begins 2.80 eV above that.", "The rest of the states lies in shells that aren't named, such as most elements' outer s, or in no orbital, as between the atoms. At the conduction-band bottom it is so large that the named shells are a poor description. Most metals' empty p shells aren't projected on, so their neighbours' counts and shares take in part of that weight."]}, "run_times": {"this_property": ["Our DFT code, r²SCAN single point with density of states, 2 runs (15 atoms, 100 k-points, 968-point k-mesh for the density of states): 37 to 51 s each on 16 vCPUs (Intel Xeon).", "Of these, the runs added for the analysis of the shells (methods run: r²SCAN) used 9.9 vCPU-minutes.", "Of these, the runs added for the analysis of the band edges (methods run: r²SCAN) used 14 vCPU-minutes.", "A calculation may also rest on runs that weren't added for it."]}}